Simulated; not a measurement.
{"formula": "V12GaGe3", "space_group": "Pmmm", "property": "relaxed structure and formation energy", "method": {"name": "r²SCAN", "program": "dft", "known_error": "On magnetic metals in our tests, it missed measured formation enthalpies by 0.08 eV per atom and volumes by 2% on average. Its competing phases and elements may have used any of our builds. Put on one zero, their energies agreed within 0.13 meV per atom in nine of ten, but about one magnetic run in fifty ended in another state."}, "notes": ["A learned potential took the relaxation's first steps, and DFT finished it. No distortion of lower symmetry was looked for, except any that an order of spins or orbitals brings, so the crystal may be unstable against one.", "The hull is built from a list of measured and predicted phases of these elements, in the same method. Most of those were relaxed by a learned potential and then loosely by DFT, which in a few left the potential's cell as it was.", "In our tests the cohesive energies of 22 transition metals missed by 0.4 eV per atom on average, and a compound carries its elements' errors in proportion.", "The states at the Fermi level are averaged over about 0.1 eV.", "A label such as V1 counts that element's sites, in the structure's order.", "The formation energy is relative to bcc V, α-Ga and diamond Ge.", "Our list of phases has no other structure of this formula, so none was compared."], "caution": "Some of these results are doubtful; see the notes after them.", "structure": {"cell": {"a": 4.739, "b": 4.742, "c": 9.483}, "sites": [["V", "2i", 0.2489, 0, 0], ["V", "2j", 0.2498, 0, 0.5], ["V", "2r", 0, 0.5, 0.1247], ["V", "2r", 0, 0.5, 0.3738], ["V", "4v", 0.5, 0.2496, 0.2512], ["Ga", "1f", 0.5, 0.5, 0], ["Ge", "1h", 0.5, 0.5, 0.5], ["Ge", "2q", 0, 0, 0.2504]], "relaxed_in": "r²SCAN", "before_relaxation": {"source": "a calculated one from the Alexandria database", "space_group": "Pmmm", "cell": {"a": 4.77, "b": 4.776, "c": 9.501}, "sites": [["V", "2i", 0.25, 0, 0], ["V", "2j", 0.2518, 0, 0.5], ["V", "2r", 0, 0.5, 0.1249], ["V", "2r", 0, 0.5, 0.3735], ["V", "4v", 0.5, 0.2474, 0.2513], ["Ga", "1f", 0.5, 0.5, 0], ["Ge", "1h", 0.5, 0.5, 0.5], ["Ge", "2q", 0, 0, 0.2503]]}}, "values": {"formation_energy_eV_per_atom": -0.344, "energy_above_hull_meV_per_atom": 14, "cohesive_energy_eV_per_atom": 4.75, "band_gap_eV": 0.0, "states_at_fermi_level_per_eV_per_atom": 1.2, "unenhanced_sommerfeld_coefficient_mJ_per_K2_per_mol_of_atoms": 2.82, "density_g_per_cm3": 7.0, "volume_Å3_per_atom": 13.32, "magnetic_order": "ferromagnetic", "kind_of_order_is_decided_in_this_method": true, "net_moment_μB_per_formula_unit": 3.39, "dimensions_of_bonding": 3, "is_polar": false, "nearest_neighbours_Å": {"V–V": 2.36, "V–Ge": 2.64, "V–Ga": 2.65}, "neighbours": {"V1 and V3": "10 V (2 at 2.36 to 2.38 and 8 at 2.90 to 2.91 Å), 2 Ge at 2.65 Å and 2 Ga at 2.65 Å", "V2 and V4": "10 V (2 at 2.36 to 2.39 and 8 at 2.89 to 2.91 Å) and 4 Ge at 2.64 to 2.65 Å", "V5": "10 V (2 at 2.37, 4 at 2.89 and 4 at 2.91 Å), 3 Ge (1 at 2.64 and 2 at 2.65 Å) and 1 Ga at 2.66 Å", "Ga": "12 V (8 at 2.65 and 4 at 2.66 Å) [icosahedron]", "Ge1 and Ge2": "12 V at 2.64 to 2.65 Å [icosahedron]"}, "lowest_mixture_of_other_formulas": [{"formula": "V3Ge", "space_group": "Pm-3n", "share_of_atoms": 0.75, "formation_energy_eV_per_atom": -0.384, "structure_is_from": "the Materials Project"}, {"formula": "V3Ga", "space_group": "Fm-3m", "share_of_atoms": 0.25, "formation_energy_eV_per_atom": -0.278, "structure_is_from": "our own calculations"}], "energy_above_that_mixture_meV_per_atom": 14}, "notes_on_the_results": {"notes": ["The relaxed crystal is itself among the listed phases, one from Alexandria.", "DFT often gives a metal weak moments that the real one lacks, so this one's may not be real."]}, "run_times": {"relaxation_and_ground_state": ["The learned potential PET-OMat, first guess at the structure, which DFT may not use (16 atoms): 7 s on 4 vCPUs (Intel Xeon).", "r²SCAN single point, 2 runs (16 atoms): 17 s (144 k-points, light settings) and 20 s (48 k-points, spin-polarised) on 4 vCPUs (AMD EPYC).", "r²SCAN single point, 11 runs (16 atoms): from 10 s (144 k-points, spin-polarised, light settings) to 27 s (448 k-points, spin-polarised) on 16 vCPUs (AMD EPYC), summing to 2.5 min.", "r²SCAN relaxation (16 atoms, 180 k-points, spin-polarised, 5 steps): 27 s on 16 vCPUs (AMD EPYC).", "r²SCAN single point with band energies (16 atoms, 448 k-points, bands at 207 k-points, spin-polarised): 41 s on 16 vCPUs (AMD EPYC).", "Together these used 61 vCPU-minutes."]}}